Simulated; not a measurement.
{"formula": "Th2N2S", "space_group": "P-3m1", "property": "Seebeck coefficient against doping and temperature", "of": {"carriers": "holes"}, "method": {"name": "Boltzmann equation at a constant relaxation time, on HSE06's bands with spin–orbit coupling, as our own script fitted them to its levels and r²SCAN's", "program": "The DFT code and BoltzTraP2 26.3.1", "known_error": "In our only tests with gaps over 1 eV in r²SCAN, on three oxides and TiCoSb, whose gaps reach 2.2 eV, it fell short of all 14 measured coefficients, typically by a third."}, "notes": ["BoltzTraP2 interpolated the bands from 189 k-points that symmetry leaves distinct, and misses further points near the edges by about 1 meV.", "Each mass is that of one parabolic band with as many holes and the same conductivity or Seebeck coefficient.", "While one sign of carrier conducts, the coefficient depends on how the relaxation time changes with energy, and not on its length. The second set of values has scattering in proportion to the density of states, which in doped crystals missed measurements by more, nearly always falling short, and sometimes had the wrong sign.", "The highest power factor is sought among the dopings of 10¹⁷ to 10²¹ per cm³ that give the coefficient the carriers' own sign, and leave the Fermi level within 0.5 eV of the gap.", "Doping only moves the Fermi level in the static crystal's bands, which is crude at 10²¹ per cm³. Phonon drag and polarons are left out, and whether the crystal can be so doped or so heated isn't calculated.", "The remaining notes are on the crystal's structure and ground state.", "The gap in r²SCAN is typically 20 to 30% too narrow, by our tests."], "caution": "Some of these results are doubtful; see the notes after them.", "structure": {"cell": {"a": 4.017, "c": 6.953}, "sites": [["Th", "2d", "1/3", "2/3", 0.2887], ["N", "2d", "1/3", "2/3", 0.6304], ["S", "1a", 0, 0, 0]], "relaxed_in": "r²SCAN", "starting_structure": "a calculated one from the Materials Project"}, "values": {"net_doping_per_cm3": [1e+18, 1e+19, 1e+20, 1e+21], "seebeck_coefficient_microvolt_per_K": {"300 K": [629, 431, 235, 60], "600 K": [694, 495, 297, 106], "900 K": [729, 531, 332, 137]}, "seebeck_coefficient_with_scattering_by_density_of_states_microvolt_per_K": {"300 K": [601, 404, 216, 56], "600 K": [680, 482, 286, 97], "900 K": [715, 517, 319, 122]}, "seebeck_coefficient_by_axis_microvolt_per_K": {"a": {"300 K": [630, 432, 236, 60], "600 K": [694, 495, 297, 105], "900 K": [728, 530, 331, 135]}, "c": {"300 K": [594, 396, 204, 65], "600 K": [683, 486, 291, 127], "900 K": [770, 573, 379, 221]}}, "conductivity_over_relaxation_time_1e18_per_ohm_m_s": {"300 K": [0.026, 0.26, 2.6, 26], "600 K": [0.026, 0.26, 2.6, 26], "900 K": [0.026, 0.26, 2.6, 25]}, "conductivity_over_relaxation_time_by_axis_1e18_per_ohm_m_s": {"a": {"300 K": [0.038, 0.38, 3.9, 39], "600 K": [0.038, 0.38, 3.8, 38], "900 K": [0.038, 0.38, 3.8, 36]}, "c": {"300 K": [0.0017, 0.017, 0.15, 1.2], "600 K": [0.0014, 0.014, 0.13, 1.3], "900 K": [0.0014, 0.014, 0.14, 1.5]}}, "fermi_level_below_the_valence_band_top_eV": {"300 K": [-0.13, -0.07, 0.0, 0.13], "600 K": [-0.3, -0.18, -0.06, 0.13], "900 K": [-0.49, -0.31, -0.13, 0.11]}, "conductivity_mass_in_electron_masses": {"300 K": [1.1, 1.1, 1.1, 1.1], "600 K": [1.1, 1.1, 1.1, 1.1], "900 K": [1.1, 1.1, 1.1, 1.1]}, "seebeck_mass_in_electron_masses": {"300 K": [2.9, 2.9, 2.8, 2.0], "600 K": [2.4, 2.4, 2.3, 1.9], "900 K": [2.1, 2.1, 2.0, 1.8]}, "highest_power_factor_over_relaxation_time_1e10_W_per_m_K2_s": {"300 K": 17, "600 K": 34, "900 K": 49}, "doping_at_that_power_factor_per_cm3": {"300 K": 3e+20, "600 K": 5e+20, "900 K": 7e+20}, "seebeck_coefficient_at_that_power_factor_microvolt_per_K": {"300 K": 159, "600 K": 167, "900 K": 172}, "gap_of_these_bands_eV": 2.34}, "ground_state": {"method": "r²SCAN", "program": "dft", "energy_above_hull_meV_per_atom": 0, "magnetic_order": "none"}, "notes_on_the_results": {"notes": ["The bands are r²SCAN's, corrected by a fit to HSE06's own levels at 60 k-points. Near the edges the fit misses a point that is left out of it by about 1 meV, on average.", "The bands have a gap of 2.34 eV, against a gap of 1.68 eV in r²SCAN with spin–orbit coupling. HSE06 places f bands only roughly, so these results would be unreliable if the narrow f bands of Th lay near a band edge, which this calculation doesn't tell.", "Within 0.3 eV of their top, the valence bands have maxima at H (2 valleys). Valleys with a barrier of under 15 meV between them count as one.", "The values without an axis are for grains of all orientations side by side. It can conduct under 5% as well along c as it does at best, so the coefficient there is of little use."]}, "run_times": {"this_property": ["r²SCAN+SOC single point with band energies, 4 runs (5 atoms, 144 k-points): from 10 s (bands at 12 k-points) to 16 s (bands at 54 k-points) on 4 vCPUs (Intel Xeon), summing to 51 s.", "r²SCAN+SOC single point with band energies (5 atoms, 144 k-points, bands at 115 k-points): 8 s on 16 vCPUs (AMD EPYC).", "Gaussian-process model of a hybrid's correction to the bands, 3 runs: 1 s each on 4 vCPUs (AMD EPYC), summing to 3 s.", "HSE06+SOC single point with band energies, 2 runs (5 atoms, 75 k-points, light settings): 40 s (bands at 20 k-points) and 74 s (bands at 28 k-points) on 16 vCPUs (AMD EPYC).", "BoltzTraP2, band interpolation and Boltzmann transport (5 atoms, 5 bands, 189 irreducible k-points): 5 s on 4 vCPUs (AMD EPYC).", "BoltzTraP2, band interpolation and search for valleys (5 atoms, 5 bands, 189 irreducible k-points): 3 s on 4 vCPUs (AMD EPYC).", "Together these used 37 vCPU-minutes."]}}